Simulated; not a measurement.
{"property": "XPS core-level shifts at a defect", "host": "cuprite Cu₂O", "formula": "Cu2O", "space_group": "Pn-3m", "defect": "Na on a site of Cu next to Na on a site of Cu", "symbol": "Na_Cu–Na_Cu(0)", "charge": 0, "series": ["Core-level shifts of Na in cuprite Cu₂O", "Core-level shifts of the host's atoms around a guest on a site of Cu next to Na on a site of Cu in cuprite Cu₂O"], "method": "Every value is calculated by DFT, and not measured, in the plane-wave PAW program VASP 6.6.1. The cell has 120 sites, on a lattice from r²SCAN in our DFT code, with one mean-value k-point, a cutoff of 410 eV, a finer grid for the density than usual and the PAW files Cu, Na_pv and O. The start is the lowest state of this charge in an earlier search of many sites, shapes and spins, in r²SCAN and HSE06. Its relaxation is in the meta-GGA r²SCAN, as a closed shell. That state's bonds, charges and core levels are used to choose at most three atoms, within 5.5 Å of the defect. On that structure, r²SCAN, the screened hybrid HSE06 and the GGA PBEsol give each one's binding energy as the difference of two total energies (ΔSCF), without and with a whole core hole. Its electron leaves the cell, the valence electrons relax, and the atoms and the other core electrons are held. The hole has no spin, and there is no spin–orbit coupling. Such an energy holds a constant of the PAW file, so only its shift is given, from a reference in the same supercell. Our own code aligns each cell with the perfect one by its far atoms' core levels, and takes out the potential of a charged defect's images, as Kumagai and Oba's point charges (Phys. Rev. B 89, 195205) in the crystal's calculated static permittivity. Bader charges are from critic2, with the smooth valence density summed in the whole density's basins, so they can differ from all-electron ones. The warm-ups start from neutral atoms' density, which in a charged cell draws a harmless warning from VASP's mixer (BRMIX).", "definitions": "A positive shift is to a higher binding energy. It's that between two peaks of one sample, with one Fermi level, in the limit of few defects. A defect that moves the Fermi level also moves all the peaks together, which isn't counted. A charged defect's own potential is counted, with no screening by free carriers or by a nearby defect of the other sign. The initial-state part is from the Kohn–Sham core level in the ground state, and the screening part is the rest, which is negative where the electrons screen the hole better than at the reference. The final state is the one that an SCF with a closed shell reached, and there are no satellites, widths or intensities. Few atoms lie beside a dilute defect, so a shift doesn't show that its peak could be seen. A small v is a vacancy.", "lab_check": "This method missed its lab check, whose mark was a mean miss of 25%. On 36 shifts of a host's atom with one or two known bonds changed, r²SCAN's mean miss was 0.63 eV, or 56% of the measured shifts' mean size (59% in HSE06 and 52% in PBEsol). Of the 34 that were measured at 0.3 eV or more, it gave 33 the right sign and 1 almost no shift, but it gave the smaller shift of Si–H in silicon the wrong sign. All are lines of O, C, Si, Ge or As, so no metal's line was checked, and none was measured at a lone defect in a bulk crystal. They are of the same bond at a surface, at an interface or in a film, where its strain, screening and charge differ. Our shift was too large in 13 of the 14 where our defect was charged (mostly O–H), and too small in 15 of the 22 where it was neutral. On 6 shifts between two forms of a guest, mostly in heavily doped or implanted samples, r²SCAN's mean miss was 2.55 eV (89%), with every sign right. Most of that miss is from two shifts in SiO₂ between forms of opposite charge, which it made about 2.5 times too large.", "known_error": "In our tests in r²SCAN, a cell about twice as large moved 35 shifts at 16 charged defects by a mean 0.02 eV (1.5% of their mean size) and at most 0.08, and 12 shifts at 6 neutral ones by a mean 0.04 eV (6%) and at most 0.15, at a deep defect in silicon. A cutoff of 600 eV with harder PAW files for the light elements moved 20 shifts by a mean 0.01 eV (0.7%). Like atoms' core levels in the perfect cells differ by up to 0.04 eV, and mostly by under 0.01, so a shift of under 0.1 eV means little. Searching 61 defects again, with three times the random moves, found a lower state at 7 of their 183 stable charges (4%).", "lines": [{"line": "Na 1s", "atom": "Na1", "which": "the defect's own Na", "neighbours_in_r²SCAN": "4 O at 2.19 to 2.44 Å", "Bader_charge_in_r²SCAN_e": 0.85, "against": "the line of Na_Cu(0) in the same crystal", "shift_eV": {"r²SCAN": -0.17, "HSE06": -0.34, "PBEsol": -0.11}, "agreement_between_methods": "The three methods agree on the sign. They span 0.23 eV, or 111% of their mean size.", "parts_in_r²SCAN_eV": {"initial_state": -0.35, "screening": 0.18}, "alignment_and_images_included_in_r²SCAN_eV": -0.08, "reference_sites_in_r²SCAN": [{"neighbours": "2 O at 2.10 Å", "Bader_charge_e": 0.84}]}, {"line": "Na 1s", "atom": "Na2", "which": "the defect's own Na", "neighbours_in_r²SCAN": "4 O at 2.20 to 2.38 Å and 3 Cu at 2.64 to 2.79 Å", "Bader_charge_in_r²SCAN_e": 0.84, "against": "the line of Na_Cu(0) in the same crystal", "shift_eV": {"r²SCAN": 0.1, "HSE06": -0.03, "PBEsol": 0.1}, "agreement_between_methods": "The three methods agree that it's within 0.1 eV of zero. They span 0.13 eV.", "parts_in_r²SCAN_eV": {"initial_state": 0.06, "screening": 0.04}, "alignment_and_images_included_in_r²SCAN_eV": -0.08, "reference_sites_in_r²SCAN": [{"neighbours": "2 O at 2.10 Å", "Bader_charge_e": 0.84}]}, {"line": "O 1s", "atom": "O3", "which": "the O whose bonds the defect changes most, or one of several such, which is on or near a site of its own, 1.8 Å from the nearest part of the defect", "neighbours_in_r²SCAN": "3 Cu at 1.83 to 1.86 Å and 2 Na at 2.20 to 2.41 Å", "Bader_charge_in_r²SCAN_e": -1.16, "against": "the line of O in the perfect crystal", "shift_eV": {"r²SCAN": -0.63, "HSE06": -0.68, "PBEsol": -0.65}, "agreement_between_methods": "The three methods agree on the sign. They span 0.05 eV, or 8% of their mean size.", "parts_in_r²SCAN_eV": {"initial_state": -0.69, "screening": 0.06}, "alignment_and_images_included_in_r²SCAN_eV": -0.11, "reference_sites_in_r²SCAN": [{"neighbours": "4 Cu at 1.84 Å", "Bader_charge_e": -1.1}]}], "structure_in_r²SCAN": {"shape": "One Na lies between the sites, with 4 O at 2.19 to 2.44 Å. One Na lies between the sites, with 4 O at 2.20 to 2.38 Å and 3 Cu at 2.64 to 2.79 Å. A 2-fold site of Cu is empty, 1.22 Å from the Na and 4.17 Å from the Na. A 2-fold site of Cu is empty, 1.78 Å from the Na and 1.17 Å from the Na. The two empty sites are 3.00 Å apart. Those two atoms are 2.95 Å apart. Of the host's other atoms, these have drawn together: Cu–Cu from 3.00 to 2.39 Å.", "largest_force_eV_per_Å": 0.02, "triplet_above_the_closed_shell_at_this_structure_and_k_point_eV": 1.02, "nearest_and_most_shifted_atoms": {"columns": "atom, x, y and z (Å from the defect's middle), Bader charge (e), and initial-state shift (eV; Cu 2p, Na 1s and O 1s) from its own site in the perfect crystal, or for one of the defect's own atoms from its reference", "rows": ["Na1 -0.016 -0.634 0.608 +0.85 -0.35", "Na2 0.012 1.476 -1.453 +0.84 +0.06", "O3 1.094 -0.436 -1.527 -1.16 -0.69", "O4 -1.107 1.538 0.439 -1.16 -0.68", "O5 1.117 -0.386 2.471 -1.12 -0.97", "O6 -1.138 -2.502 0.382 -1.12 -0.98", "O7 1.025 3.611 -1.666 -1.13 -0.04", "O8 -1.005 1.673 -3.599 -1.13 -0.01", "Cu9 0.012 3.328 -3.329 +0.45 -0.50", "Cu10 2.245 0.415 -2.716 +0.52 +0.00", "Cu11 -2.258 2.722 -0.412 +0.52 +0.01", "Cu12 2.333 -1.538 -0.743 +0.53 -0.02", "Cu13 -2.343 0.744 1.538 +0.53 -0.03", "Cu14 -2.339 0.621 -2.845 +0.53 -0.01", "Cu15 -2.350 -1.662 -0.703 +0.52 -0.09", "Cu16 2.366 2.887 -0.601 +0.53 -0.02", "Cu17 2.066 4.753 -2.702 +0.55 +0.24", "Cu18 -2.047 2.674 -4.773 +0.54 +0.23", "Cu19 0.007 5.000 -5.038 +0.56 +0.41"]}, "references": {"Na_Cu(0)": "One Na lies on a 2-fold site of Cu, with 2 O at 2.10 Å."}, "primitive_cell_Å": ["4.2470 0.0000 0.0000", "0.0000 4.2470 0.0000", "0.0000 0.0000 4.2470"], "supercell_matrix": [[-2, 1, 2], [2, -2, 1], [2, 1, 2]], "nearest_image_Å": 12.7}, "run_times": ["r²SCAN relaxation in VASP, with core levels and a triplet's single point, 2 runs (120 atoms): 956 to 3,720 s each on 16 vCPUs (AMD EPYC).", "r²SCAN relaxation of the perfect cell in VASP, with core levels (120 atoms): 454 s on 16 vCPUs (AMD EPYC).", "r²SCAN single point in VASP, and its Bader charges in critic2, 3 runs (120 atoms): 458 to 534 s each on 16 vCPUs (Intel Xeon).", "r²SCAN single points without a core hole and with each, in VASP, from a semilocal warm-up, 3 runs (120 atoms): 548 to 918 s each on 16 vCPUs (AMD EPYC, Intel Xeon).", "HSE06 single point without a core hole, in VASP, from a semilocal warm-up, 3 runs (120 atoms): 1,283 to 2,066 s each on 16 vCPUs (AMD EPYC).", "HSE06 single point with a core hole, in VASP, from a semilocal warm-up, 5 runs (120 atoms): 1,105 to 2,548 s each on 16 vCPUs (AMD EPYC, Intel Xeon).", "PBEsol single points without a core hole and with each, in VASP, from a semilocal warm-up, 3 runs (120 atoms): 311 to 722 s each on 16 vCPUs (AMD EPYC, Intel Xeon).", "PBEsol single point without a core hole, in VASP, from a semilocal warm-up (120 atoms): 175 s on 16 vCPUs (AMD EPYC)."]}